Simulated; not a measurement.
{"series": "Core levels after adsorption of TiBr4 on bare silicides and aluminides", "what_changes": "the compound", "about": "These values are gathered from the members' own records, and the series may have further members that aren't given here. A pair of members is compared in the methods that have both. The methods disagree on it if two put it in opposite orders, each by more than any stated margin, and it's otherwise too close to tell if one is within that margin. Signs are counted likewise. A percentage is null where the mean size is within the margin. Agreement between methods doesn't show that they're right.", "quantities": [{"quantity": "Ti 2p3/2 binding energy from the Fermi level, in eV", "methods_and_checks": ["Plane-wave PAW DFT in VASP 6.6.1, as the difference of total energies with and without a core hole, corrected on a surface for the hole's periodic images. Each functional takes the same structure, which r²SCAN+rVV10 in our DFT code relaxed, mostly from a learned potential's proposal. Each element's binding energies are tied to one measured line, so the functionals' agreement on their size shows little, and it's their changes between members that test them. The runs have a frozen core, and on our test molecules r²SCAN's 2p shifts of Al, Si, P and S were on average 6 to 7% larger than all-electron PySCF's, by up to 0.6 eV, and some metals' were off by as large a share or more. A small shift whose initial- and final-state parts nearly cancel can be off by a larger one. A member with unlike atoms of an element gives the sort that its note names. Unless the quantity names an element, that atom can be of another element from one member to the next, as the one that binds comes first. Outside metals each face has its own zero, its vacuum level, so a change of binding energy between faces includes that of their potentials, and spectra wouldn't show it as it stands. Members can differ in their site and coverage, and their own records have the known errors."], "members": [{"member": "bare C54-TiSi₂(001)", "note": "2p3/2 of Ti in TiBr4, bonded to 4 Br, and to 2 Si and 2 Ti of the surface; its own record has a doubt; its sort is unchecked against measurements. The runs have no spin, and for such a Ti cases with and without spin compare poorly.", "RPBE": 454.32, "PBEsol": 454.31}, {"member": "bare CoSi₂(111), ending in a Si–Co–Si trilayer", "note": "2p3/2 of Ti in TiBr4, bonded to 4 Br, and to Co and 3 Si of the surface; its own record has a doubt; its sort is unchecked against measurements. The runs have no spin, and for such a Ti cases with and without spin compare poorly.", "RPBE": 455.15, "PBEsol": 455.12}, {"member": "bare NiAl(110)", "note": "2p3/2 of Ti in TiBr4, bonded to 4 Br, and to Ni of the surface; its own record has a doubt; its sort is unchecked against measurements. The runs have no spin, and for such a Ti cases with and without spin compare poorly.", "RPBE": 454.9, "PBEsol": 454.89}, {"member": "bare RuAl(110)", "note": "2p3/2 of Ti in TiBr4, bonded to 4 Br, and to Ru of the surface; its own record has a doubt; its sort is unchecked against measurements. The runs have no spin, and for such a Ti cases with and without spin compare poorly.", "RPBE": 454.58, "PBEsol": 454.56}]}, {"quantity": "shift from free TiBr4's Ti bonded to 4 Br, in eV", "methods_and_checks": ["Plane-wave PAW DFT in VASP 6.6.1, as the difference of total energies with and without a core hole, corrected on a surface for the hole's periodic images. Each functional takes the same structure, which r²SCAN+rVV10 in our DFT code relaxed, mostly from a learned potential's proposal. Each element's binding energies are tied to one measured line, so the functionals' agreement on their size shows little, and it's their changes between members that test them. The runs have a frozen core, and on our test molecules r²SCAN's 2p shifts of Al, Si, P and S were on average 6 to 7% larger than all-electron PySCF's, by up to 0.6 eV, and some metals' were off by as large a share or more. A small shift whose initial- and final-state parts nearly cancel can be off by a larger one. A member with unlike atoms of an element gives the sort that its note names. Unless the quantity names an element, that atom can be of another element from one member to the next, as the one that binds comes first. Outside metals each face has its own zero, its vacuum level, so a change of binding energy between faces includes that of their potentials, and spectra wouldn't show it as it stands. Members can differ in their site and coverage, and their own records have the known errors."], "members": [{"member": "bare C54-TiSi₂(001)", "note": "2p3/2 of Ti in TiBr4, bonded to 4 Br, and to 2 Si and 2 Ti of the surface; counted from free TiBr4's Ti bonded to 4 Br; its own record has a doubt; its sort is unchecked against measurements. The runs have no spin, and for such a Ti cases with and without spin compare poorly.", "RPBE": -5.76, "PBEsol": -5.6}, {"member": "bare CoSi₂(111), ending in a Si–Co–Si trilayer", "note": "2p3/2 of Ti in TiBr4, bonded to 4 Br, and to Co and 3 Si of the surface; counted from free TiBr4's Ti bonded to 4 Br; its own record has a doubt; its sort is unchecked against measurements. The runs have no spin, and for such a Ti cases with and without spin compare poorly.", "RPBE": -3.54, "PBEsol": -3.44}, {"member": "bare NiAl(110)", "note": "2p3/2 of Ti in TiBr4, bonded to 4 Br, and to Ni of the surface; counted from free TiBr4's Ti bonded to 4 Br; its own record has a doubt; its sort is unchecked against measurements. The runs have no spin, and for such a Ti cases with and without spin compare poorly.", "RPBE": -4.22, "PBEsol": -4.06}, {"member": "bare RuAl(110)", "note": "2p3/2 of Ti in TiBr4, bonded to 4 Br, and to Ru of the surface; counted from free TiBr4's Ti bonded to 4 Br; its own record has a doubt; its sort is unchecked against measurements. The runs have no spin, and for such a Ti cases with and without spin compare poorly.", "RPBE": -4.58, "PBEsol": -4.4}]}, {"quantity": "Br 3d5/2 binding energy from the Fermi level, in eV", "methods_and_checks": ["Plane-wave PAW DFT in VASP 6.6.1, as the difference of total energies with and without a core hole, corrected on a surface for the hole's periodic images. Each functional takes the same structure, which r²SCAN+rVV10 in our DFT code relaxed, mostly from a learned potential's proposal. Each element's binding energies are tied to one measured line, so the functionals' agreement on their size shows little, and it's their changes between members that test them. The runs have a frozen core, and on our test molecules r²SCAN's 2p shifts of Al, Si, P and S were on average 6 to 7% larger than all-electron PySCF's, by up to 0.6 eV, and some metals' were off by as large a share or more. A small shift whose initial- and final-state parts nearly cancel can be off by a larger one. A member with unlike atoms of an element gives the sort that its note names. Unless the quantity names an element, that atom can be of another element from one member to the next, as the one that binds comes first. Outside metals each face has its own zero, its vacuum level, so a change of binding energy between faces includes that of their potentials, and spectra wouldn't show it as it stands. Members can differ in their site and coverage, and their own records have the known errors."], "members": [{"member": "bare C54-TiSi₂(001)", "note": "3d5/2 of Br in TiBr4, bonded to Ti, and to Ti of the surface; the mean of 2 at 68.96 and 2 at 69.45 in r²SCAN; its own record has a doubt; its sort is unchecked against measurements", "r²SCAN": 69.21, "RPBE": 69.24, "PBEsol": 69.26}, {"member": "bare CoSi₂(111), ending in a Si–Co–Si trilayer", "note": "3d5/2 of Br in TiBr4, bonded to Ti, and to Si of the surface; its sort is unchecked against measurements", "r²SCAN": 69.48, "RPBE": 69.51, "PBEsol": 69.51}, {"member": "bare NiAl(110)", "note": "3d5/2 of Br in TiBr4, bonded to Ti, and to Al of the surface; its sort is unchecked against measurements", "r²SCAN": 68.98, "RPBE": 69.03, "PBEsol": 69.03}, {"member": "bare RuAl(110)", "note": "3d5/2 of Br in TiBr4, bonded to Ti, and to Ru of the surface; its own record has a doubt; its sort is unchecked against measurements", "r²SCAN": 68.85, "RPBE": 68.95, "PBEsol": 68.96}], "agreement": {"margin": 0.1, "all methods": {"on_each_member's_sign": {"agree": 4, "disagree": 0}, "on_each_pair's_order": {"agree": 5, "disagree": 0, "too_close_to_tell": 1}}, "RPBE against r²SCAN": {"on_each_member's_sign": {"agree": 4, "disagree": 0}, "on_each_pair's_order": {"agree": 5, "disagree": 0, "too_close_to_tell": 1}, "mean_difference": 0.0525, "mean_absolute_difference_as_percent_of_the_mean_size": 0.1, "mean_absolute_difference_in_changes_between_members_as_percent_of_their_mean_size": 10.8}, "PBEsol against r²SCAN": {"on_each_member's_sign": {"agree": 4, "disagree": 0}, "on_each_pair's_order": {"agree": 5, "disagree": 0, "too_close_to_tell": 1}, "mean_difference": 0.06, "mean_absolute_difference_as_percent_of_the_mean_size": 0.1, "mean_absolute_difference_in_changes_between_members_as_percent_of_their_mean_size": 11.3}}}, {"quantity": "shift from free TiBr4's Br bonded to Ti, in eV", "methods_and_checks": ["Plane-wave PAW DFT in VASP 6.6.1, as the difference of total energies with and without a core hole, corrected on a surface for the hole's periodic images. Each functional takes the same structure, which r²SCAN+rVV10 in our DFT code relaxed, mostly from a learned potential's proposal. Each element's binding energies are tied to one measured line, so the functionals' agreement on their size shows little, and it's their changes between members that test them. The runs have a frozen core, and on our test molecules r²SCAN's 2p shifts of Al, Si, P and S were on average 6 to 7% larger than all-electron PySCF's, by up to 0.6 eV, and some metals' were off by as large a share or more. A small shift whose initial- and final-state parts nearly cancel can be off by a larger one. A member with unlike atoms of an element gives the sort that its note names. Unless the quantity names an element, that atom can be of another element from one member to the next, as the one that binds comes first. Outside metals each face has its own zero, its vacuum level, so a change of binding energy between faces includes that of their potentials, and spectra wouldn't show it as it stands. Members can differ in their site and coverage, and their own records have the known errors."], "members": [{"member": "bare C54-TiSi₂(001)", "note": "3d5/2 of Br in TiBr4, bonded to Ti, and to Ti of the surface; the mean of 2 at -3.33 and 2 at -2.83 in r²SCAN; counted from free TiBr4's Br bonded to Ti; its own record has a doubt; its sort is unchecked against measurements", "r²SCAN": -3.08, "RPBE": -3.04, "PBEsol": -2.94}, {"member": "bare CoSi₂(111), ending in a Si–Co–Si trilayer", "note": "3d5/2 of Br in TiBr4, bonded to Ti, and to Si of the surface; counted from free TiBr4's Br bonded to Ti; its sort is unchecked against measurements", "r²SCAN": -1.27, "RPBE": -1.38, "PBEsol": -1.33}, {"member": "bare NiAl(110)", "note": "3d5/2 of Br in TiBr4, bonded to Ti, and to Al of the surface; counted from free TiBr4's Br bonded to Ti; its sort is unchecked against measurements", "r²SCAN": -2.24, "RPBE": -2.31, "PBEsol": -2.21}, {"member": "bare RuAl(110)", "note": "3d5/2 of Br in TiBr4, bonded to Ti, and to Ru of the surface; counted from free TiBr4's Br bonded to Ti; its own record has a doubt; its sort is unchecked against measurements", "r²SCAN": -2.45, "RPBE": -2.42, "PBEsol": -2.28}], "agreement": {"margin": 0.1, "all methods": {"on_each_member's_sign": {"agree": 4, "disagree": 0}, "on_each_pair's_order": {"agree": 5, "disagree": 0, "too_close_to_tell": 1}}, "RPBE against r²SCAN": {"on_each_member's_sign": {"agree": 4, "disagree": 0}, "on_each_pair's_order": {"agree": 6, "disagree": 0}, "mean_difference": -0.0275, "mean_absolute_difference_as_percent_of_the_mean_size": 2.8, "mean_absolute_difference_in_changes_between_members_as_percent_of_their_mean_size": 9.8}, "PBEsol against r²SCAN": {"on_each_member's_sign": {"agree": 4, "disagree": 0}, "on_each_pair's_order": {"agree": 5, "disagree": 0, "too_close_to_tell": 1}, "mean_difference": 0.07, "mean_absolute_difference_as_percent_of_the_mean_size": 4.4, "mean_absolute_difference_in_changes_between_members_as_percent_of_their_mean_size": 14.2}}}, {"quantity": "shift from the substrate's own line, of a surface atom that the species has changed, in eV", "methods_and_checks": ["Plane-wave PAW DFT in VASP 6.6.1, as the difference of total energies with and without a core hole, corrected on a surface for the hole's periodic images. Each functional takes the same structure, which r²SCAN+rVV10 in our DFT code relaxed, mostly from a learned potential's proposal. Each element's binding energies are tied to one measured line, so the functionals' agreement on their size shows little, and it's their changes between members that test them. The runs have a frozen core, and on our test molecules r²SCAN's 2p shifts of Al, Si, P and S were on average 6 to 7% larger than all-electron PySCF's, by up to 0.6 eV, and some metals' were off by as large a share or more. A small shift whose initial- and final-state parts nearly cancel can be off by a larger one. A member with unlike atoms of an element gives the sort that its note names. Unless the quantity names an element, that atom can be of another element from one member to the next, as the one that binds comes first. Outside metals each face has its own zero, its vacuum level, so a change of binding energy between faces includes that of their potentials, and spectra wouldn't show it as it stands. Members can differ in their site and coverage, and their own records have the known errors."], "members": [{"member": "bare C54-TiSi₂(001)", "note": "2p3/2 of surface Ti bonded to 8 Si, and to Br and Ti of the species; its own record has a doubt; its sort is unchecked against measurements", "r²SCAN": 0.6, "RPBE": 0.55, "PBEsol": 0.55}, {"member": "bare CoSi₂(111), ending in a Si–Co–Si trilayer", "note": "2p3/2 of surface Si bonded to 3 Co and 3 Si, and to Br and Ti of the species; its sort is unchecked against measurements", "r²SCAN": 0.11, "RPBE": 0.07, "PBEsol": 0.08}, {"member": "bare NiAl(110)", "note": "2p3/2 of surface Ni bonded to 6 Al and 4 Ni, and to Ti of the species; its sort is unchecked against measurements", "r²SCAN": 0.59, "RPBE": 0.51, "PBEsol": 0.49}, {"member": "bare RuAl(110)", "note": "3d5/2 of surface Ru bonded to 6 Al and 4 Ru, and to Ti of the species; its own record has a doubt; its sort is unchecked against measurements", "r²SCAN": 0.5, "RPBE": 0.48, "PBEsol": 0.46}], "agreement": {"margin": 0.1, "all methods": {"on_each_member's_sign": {"agree": 3, "disagree": 0, "too_close_to_tell": 1}, "on_each_pair's_order": {"agree": 3, "disagree": 0, "too_close_to_tell": 3}}, "RPBE against r²SCAN": {"on_each_member's_sign": {"agree": 3, "disagree": 0, "too_close_to_tell": 1}, "on_each_pair's_order": {"agree": 3, "disagree": 0, "too_close_to_tell": 3}, "mean_difference": -0.0475, "mean_absolute_difference_as_percent_of_the_mean_size": 10.6, "mean_absolute_difference_in_changes_between_members_as_percent_of_their_mean_size": 12.2}, "PBEsol against r²SCAN": {"on_each_member's_sign": {"agree": 3, "disagree": 0, "too_close_to_tell": 1}, "on_each_pair's_order": {"agree": 3, "disagree": 0, "too_close_to_tell": 3}, "mean_difference": -0.055, "mean_absolute_difference_as_percent_of_the_mean_size": 12.2, "mean_absolute_difference_in_changes_between_members_as_percent_of_their_mean_size": 14.1}}}]}